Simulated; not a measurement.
{"formula": "Sc4IrZn2Ga", "space_group": "R-3m", "property": "plasma frequency and Fermi velocity", "method": {"name": "r²SCAN", "program": "The DFT code and BoltzTraP2 26.3.1", "known_error": "In our tests on 28 metals, its plasma frequencies missed the measured ones by 13% in the median and were mostly too high, most of all in the magnets Fe and FeSn, at 1.7 and 2.6 times the measured."}, "notes": ["BoltzTraP2 interpolated the bands from 396 irreducible k-points. The sums over the Fermi surface are at 300 K, without spin–orbit coupling. The plasma frequency is Drude's, unscreened. All electrons are taken to have one mean free path λ, which isn't calculated. Correlations that make electrons heavier are left out."], "structure": {"cell": {"a": 4.664, "c": 22.799}, "sites": [["Sc", "6c", 0, 0, 0.1216], ["Sc", "6c", 0, 0, 0.3723], ["Ir", "3a", 0, 0, 0], ["Zn", "6c", 0, 0, 0.2493], ["Ga", "3b", 0, 0, 0.5]], "relaxed_in": "r²SCAN", "starting_structure": "a calculated one from the Alexandria database"}, "values": {"plasma_frequency_eV": 2.97, "rms_fermi_velocity_1e5_m_per_s": 3.43, "resistivity_times_mean_free_path_1e-16_ohm_m2": 20.3, "lowest_plasma_frequency_eV": 2.67, "highest_plasma_frequency_eV": 3.1, "resistivity_times_mean_free_path_along_best_axis_1e-16_ohm_m2": 18.7, "resistivity_times_mean_free_path_along_worst_axis_1e-16_ohm_m2": 24.5}, "ground_state": {"method": "r²SCAN", "program": "dft", "energy_above_hull_meV_per_atom": 0, "magnetic_order": "none"}, "notes_on_the_results": {"notes": ["The plasma frequency is 3.10 eV in the ab plane and 2.67 along c, with a root mean square of 2.97. On their own k-mesh, these sums have 0.51 states per eV and atom at the Fermi level.", "The resistivity times λ is 18.7 × 10⁻¹⁶ Ω m² in the ab plane and 24.5 along c, with a harmonic mean of 20.3."]}, "run_times": {"this_property": ["r²SCAN single point with band energies, 2 runs (8 atoms, 338 k-points): 14 s (bands at 58 k-points) and 26 s (bands at 144 k-points) on 4 vCPUs (AMD EPYC).", "r²SCAN single point with band energies, 3 runs (8 atoms, 338 k-points): from 13 s (bands at 320 k-points) to 14 s (bands at 396 k-points) on 16 vCPUs (AMD EPYC), summing to 41 s.", "BoltzTraP2, band interpolation and Boltzmann transport, 3 runs (8 atoms, 5 bands): from 4 s (58 irreducible k-points) to 5 s (144 irreducible k-points) on 4 vCPUs (AMD EPYC), summing to 13 s.", "Together these used 14 vCPU-minutes."]}}